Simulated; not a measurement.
{"formula": "SrRh2P4", "space_group": "I4/mmm", "property": "Bader charges", "method": {"name": "r²SCAN, with Bader's analysis of the density", "program": "our DFT code", "known_error": "In our tests on over 100 crystals, our DFT code's and VASP's mean charges of an element differed by 0.01 e in the median, and by about 0.3 e at most, in perchlorates, where our DFT code's match a calculation with all the electrons."}, "notes": ["A Bader charge is not an oxidation state: in a salt it's usually smaller, and in an alloy it also counts how the atoms share the space.", "Our own script averages the atoms' charges, and gives any maximum of the density on a bond between two like atoms of a non-metal or metalloid to those atoms.", "Electrons between the atoms, as in an electride, count as an atom's unless the density has a maximum there."], "structure": {"cell": {"a": 6.792, "c": 5.569}, "sites": [["Sr", "2a", 0, 0, 0], ["Rh", "4d", 0, 0.5, 0.25], ["P", "8j", 0.2691, 0.5, 0]], "relaxed_in": "r²SCAN", "starting_structure": "a calculated one from the Alexandria database"}, "values": {"mean_charges_e": {"Sr": 1.48, "Rh": -0.3, "P": -0.22}, "mean_basin_volumes_Å3": {"Sr": 18.8, "Rh": 19.3, "P": 17.8}}, "ground_state": {"method": "r²SCAN", "program": "our DFT code", "energy_above_hull_meV_per_atom": 67, "magnetic_order": "none"}, "run_times": {"this_property": ["Our DFT code, r²SCAN single point with Bader charges (7 atoms, 9×9×9 k-mesh): 16 s on 4 vCPUs (AMD EPYC)."]}}